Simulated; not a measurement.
{"formula": "PtTe5", "space_group": "Cmmm", "property": "band gap", "method": {"name": "HSE06, without phonons or spin–orbit coupling, but for the values that name the coupling", "program": "dft", "known_error": "In our tests HSE06 closed several narrow gaps, of up to 0.3 eV, and an optical one of 0.75 eV. A zero can also be false where the real crystal has a lower symmetry."}, "notes": ["The calculation keeps the crystal's symmetry, so it could miss a gap that needs orbitals or charges to order, or atoms to pair."], "caution": "The crystal's structure or ground state is in some doubt; see the notes after the results.", "values": {"band_gap_eV": 0.0, "band_gap_with_spin_orbit_eV": 0.0}, "structure": {"cell": {"a": 4.025, "b": 14.781, "c": 6.042}, "sites": [["Pt", "2a", 0, 0, 0], ["Te", "2d", 0, 0, 0.5], ["Te", "4i", 0, 0.3802, 0], ["Te", "4j", 0, 0.35, 0.5]], "relaxed_in": "r²SCAN+rVV10", "starting_structure": "a calculated one from the Alexandria database"}, "ground_state": {"method": "r²SCAN+rVV10", "program": "dft", "energy_above_hull_meV_per_atom": 80, "band_gap_eV": 0.0, "band_gap_with_spin_orbit_eV": 0.0, "magnetic_order": "none"}, "notes_on_the_results": {"notes": ["When HSE06 is made self-consistent with spin–orbit coupling, there is still no gap.", "The remaining notes are on the crystal's structure and ground state.", "Another structure of this formula, one from Alexandria in space group P2/m, lies 42 meV per atom below the crystal."]}, "run_times": {"this_property": ["HSE06 single point with band energies (6 atoms, 135 k-points, bands at 12 k-points): 25 s on 16 vCPUs (AMD EPYC).", "HSE06 single point (6 atoms, 135 k-points): 16 s on 16 vCPUs (AMD EPYC).", "r²SCAN+SOC single point with band energies (6 atoms, 162 k-points, with a search for the band edges over many further k-points): 25 s on 16 vCPUs (AMD EPYC).", "HSE06+SOC single point with band energies (6 atoms, 135 k-points, bands at 4 k-points): 2.6 min on 32 vCPUs (AMD EPYC).", "r²SCAN single point, 2 runs (6 atoms): 5 s (48 k-points) and 18 s (480 k-points) on 4 vCPUs (AMD EPYC).", "r²SCAN single point with band energies (6 atoms, 240 k-points, bands at 244 k-points): 7 s on 16 vCPUs (AMD EPYC).", "Together these used 1.7 vCPU-hours."]}}